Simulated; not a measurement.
{"formula": "InTeI", "space_group": "P2_1/c", "property": "large polarons", "method": {"name": "r²SCAN+rVV10, by Fröhlich's model and Feynman's solution of it, from the band masses, the Born charges and the vibrations at Γ, with the response to a field in r²SCAN", "program": "dft", "known_error": "In our tests on six simple semiconductors and halides, the electrons' coupling lay within 20% of the value that follows from measurements in five (listed by Devreese, arXiv:cond-mat/0004497) and was half of it in CuCl (whose measured phonon we took from memory), and holes, edges of d or f bands and compounds of Pb, Bi or Po weren't tested."}, "notes": ["Spin–orbit coupling is left out. Where an edge is made of the levels of In or Te or I, other than s levels, it can change that carrier's mass severalfold, and the other values change with the mass.", "Masses are in electron masses, at the polar phonons' energy from each band edge, and α is the Fröhlich coupling. The model leaves out short-range forces, which can trap a carrier whatever its α.", "The remaining notes are on the crystal's structure and ground state.", "The gap in r²SCAN+rVV10 is typically 20 to 30% too narrow, by our tests.", "With spin–orbit coupling a gap in r²SCAN+rVV10 is usually too narrow, so it needn't be nearer the real one than the gap without."], "caution": "Some of these results are doubtful; see the notes after them.", "values": {"electron_frohlich_coupling": null, "electron_polaron_binding_meV": null, "electron_polaron_mass_m_e": null, "hole_frohlich_coupling": null, "hole_polaron_binding_meV": null, "hole_polaron_mass_m_e": null, "mean_longitudinal_polar_phonon_meV": null}, "structure": {"cell": {"a": 8.061, "b": 7.739, "c": 8.412, "beta": 116.94}, "sites": [["In", "4e", 0.0327, 0.1957, 0.3874], ["Te", "4e", 0.1921, 0.6384, 0.9348], ["I", "4e", 0.3362, 0.1101, 0.1004]], "relaxed_in": "r²SCAN+rVV10", "starting_structure": "a measured one from the Crystallography Open Database"}, "ground_state": {"method": "r²SCAN+rVV10", "program": "dft", "energy_above_hull_meV_per_atom": 0, "magnetic_order": "none"}, "notes_on_the_results": {"notes": ["A polar vibration is so soft that the coupling depends on small errors in the forces. The lowest polar one lies at 31 cm⁻¹, and its kinetic energy is 71% I, 18% In and 11% Te. Adding (2.5 meV)² to the square of each vibration's energy changes the coupling by more than our limit of 8%.", "ε∞ is 6.27 and ε₀ is 10.4, and 1/ε∞ − 1/ε₀, as a mean over directions, is 0.0599. The longitudinal polar modes that screen most lie between 4 and 24 meV. One mean stands for them only roughly. Of all this, only ε∞ counts as a value.", "Electrons, at Γ: the conductivity mass is 0.80, and α uses ⟨√m⟩² = 0.91. Summed over the polar modes, α is 2.18, and with a mean phonon of 11 meV the length √(ħ/2mω) is 19.5 Å. The polaron is bound by 24.8 meV, and its mass is 1.3. With the band's anisotropy, the coupling is taken to add to the polaron's mass as α = 2.41 would in a round band. By direction and band, the masses run from about 0.43 to 2.9 or more, so one mass stands for them only roughly. None of these numbers for the electrons counts as a value, since they rest on that soft vibration.", "Holes, at Γ: the conductivity mass is 0.59, and α uses ⟨√m⟩² = 0.77. Summed over the polar modes, α is 1.91, and with a mean phonon of 11 meV the length √(ħ/2mω) is 21.0 Å. The polaron is bound by 22.0 meV, and its mass is 1.0. With the band's anisotropy, the coupling is taken to add to the polaron's mass as α = 2.63 would in a round band. By direction and band, the masses run from about 0.25 to 1.7 or more, so one mass stands for them only roughly. None of these numbers for the holes counts as a value, since they rest on that soft vibration."]}, "run_times": {"this_property": ["r²SCAN+rVV10 finite-difference Γ-point phonons with their ground state (12 atoms, 32 k-points): 91 s on 16 vCPUs (Intel Xeon).", "r²SCAN DFPT permittivity and Born charges with their ground state (12 atoms, 32 k-points, 120-point k-mesh for the density and further k-points of its own for the field's response): 94 s on 16 vCPUs (AMD EPYC).", "r²SCAN+rVV10 single point with band energies (12 atoms, 3×3×3 k-mesh, bands at 105 k-points): 24 s on 16 vCPUs (Intel Xeon).", "Together these used 56 vCPU-minutes."]}}